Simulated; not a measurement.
{"series": "Loss of H from NbHZ4 as a radical, in the gas", "what_changes": "the ligand Z, which stays", "about": "These values are gathered from the members' own records, and the series may have further members that aren't given here. A pair of members is compared in the methods that have both. The methods disagree on it if two put it in opposite orders, each by more than any stated margin, and it's otherwise too close to tell if one is within that margin. Signs are counted likewise. A percentage is null where the mean size is within the margin. Agreement between methods doesn't show that they're right.", "quantities": [{"quantity": "the reaction's enthalpy at 298 K, in kJ/mol", "methods_and_checks": ["Single points, in Gaussian bases, on PBE0-D3(BJ) structures, with shared vibrational and spin–orbit terms. CCSD(T) is in a triple-zeta basis, with MP2's correction to quadruple zeta. A member may never have been made. The check that follows covers only the members that are marked as within it. On 30 measured transition metals' bond enthalpies (nearly all to F, Cl or methyl, and none of them to Zr or Hf), ωB97M-V is off by a mean of 18 kJ/mol (4.8%), and passes the marks that were set beforehand."], "members": [{"member": "NbH5 (Z = H)", "ωB97M-V": 228.6, "PBE0-D3(BJ)": 225.6, "r²SCAN-D4": 235.0, "ωB97M(2)": 232.3, "CCSD(T)": 237.5}, {"member": "NbHF4 (Z = F)", "ωB97M-V": 227.3, "PBE0-D3(BJ)": 221.9, "r²SCAN-D4": 239.2, "ωB97M(2)": 230.7, "CCSD(T)": 234.7}, {"member": "NbHCl4 (Z = Cl)", "ωB97M-V": 181.3, "PBE0-D3(BJ)": 181.5, "r²SCAN-D4": 196.7, "ωB97M(2)": 189.0, "CCSD(T)": 194.6}], "agreement": {"margin": 4.0, "all methods": {"on_each_member's_sign": {"agree": 3, "disagree": 0}, "on_each_pair's_order": {"agree": 2, "disagree": 0, "too_close_to_tell": 1}}, "PBE0-D3(BJ) against ωB97M-V": {"on_each_member's_sign": {"agree": 3, "disagree": 0}, "on_each_pair's_order": {"agree": 2, "disagree": 0, "too_close_to_tell": 1}, "mean_difference": -2.73, "mean_absolute_difference_as_percent_of_the_mean_size": 1.3, "mean_absolute_difference_in_changes_between_members_as_percent_of_their_mean_size": 11.8}, "r²SCAN-D4 against ωB97M-V": {"on_each_member's_sign": {"agree": 3, "disagree": 0}, "on_each_pair's_order": {"agree": 2, "disagree": 0, "too_close_to_tell": 1}, "mean_difference": 11.2, "mean_absolute_difference_as_percent_of_the_mean_size": 5.3, "mean_absolute_difference_in_changes_between_members_as_percent_of_their_mean_size": 19.0}, "ωB97M(2) against ωB97M-V": {"on_each_member's_sign": {"agree": 3, "disagree": 0}, "on_each_pair's_order": {"agree": 2, "disagree": 0, "too_close_to_tell": 1}, "mean_difference": 4.93, "mean_absolute_difference_as_percent_of_the_mean_size": 2.3, "mean_absolute_difference_in_changes_between_members_as_percent_of_their_mean_size": 9.1}, "CCSD(T) against ωB97M-V": {"on_each_member's_sign": {"agree": 3, "disagree": 0}, "on_each_pair's_order": {"agree": 2, "disagree": 0, "too_close_to_tell": 1}, "mean_difference": 9.87, "mean_absolute_difference_as_percent_of_the_mean_size": 4.6, "mean_absolute_difference_in_changes_between_members_as_percent_of_their_mean_size": 12.5}}}, {"quantity": "the length of the bond that breaks, in Å", "methods_and_checks": ["Relaxed in PBE0-D3(BJ), in the DFT code. On 33 measured gas-phase bond lengths, PBE0-D3(BJ) is off by a mean of 0.009 Å (0.5%), and passes the marks that were set beforehand."], "members": [{"member": "NbH5 (Z = H)", "PBE0-D3(BJ)": 1.774}, {"member": "NbHF4 (Z = F)", "PBE0-D3(BJ)": 1.73}, {"member": "NbHCl4 (Z = Cl)", "PBE0-D3(BJ)": 1.706}]}]}